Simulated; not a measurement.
{"material": "amorphous Ti₀.₈Al₀.₂O₁.₉ on 3C-SiC", "family": "amorphous insulators on silicon, germanium and other cubic channels", "design": {"channel": "3C-SiC", "host": "Ti", "guest": "Al", "share": 0.2, "nitrogen": 0}, "what": "band alignment of amorphous Ti₀.₈Al₀.₂O₁.₉ and 3C-SiC(001), as the mean of 10 stacks", "method": "A stack is periodic, with two abrupt interfaces on 3C-SiC(001), and has no native oxide, interlayer or hydrogen. No fixed charge is added. Both of the channel's faces end in Si. The insulator has just enough extra anions to take the electrons of the faces' cut bonds. The insulator was melted and quenched between the faces by the learned potential PET-MAD, with every mass set to 25 u, under restraints that keep the channel whole, its back bonds free of anions, the anions apart and the film unpolarised. Then r²SCAN relaxed it for up to about eight steps at one k-point, with the channel's inner planes held, and lined up the two sides by the potentials at their atoms. The insulator's edges are medians over 6 cells of the glass alone, which PET-MAD quenched and r²SCAN relaxed. They are from PBE0 with 1/ε∞ of exact exchange, in one snapshot of PET-MAD's zero-point and 300 K vibrations. The channel's edges are HSE06's at r²SCAN's lattice, with the valence edge raised as spin–orbit coupling raises r²SCAN's. The code is our DFT code, but for the channel's lattice and spin–orbit shift and the glass's ε∞, which are VASP's. VASP is version 6.6.1, in our patched build r9 for the channel, and our patched build r10 for the permittivity. Stacks and cells of the glass are tested by their structures, with limits of our own, and those that fail are left out of the means. A stack fails if no chain of bonds leads through its insulator, if it holds a molecule of N₂, or if it partly crystallised. A cell of the glass fails for either of the last two reasons, and also counts as partly crystallised if neighbouring cations' bond-order vectors q₆ overlap by over 0.5 on average. One with a bond between two anions is also run in r²SCAN on 2×2×2 k-points, and fails unless it has a gap of at least 0.5 eV there. Any that fail several tests are counted under only one. The method's own check against measurements was made without these tests. In 5 of the 6 cells of the glass that count, the conduction edge passes over a different number of empty levels in the snapshot than at rest, so its shift with the vibrations is partly a change of level. PET-MAD gives forces in two ways, as the gradient of its energy and by a quicker direct prediction, which needn't agree with it. The glass alone was quenched with the gradient. The stacks, and the glasses in the method's own check against measurements, were quenched with the direct forces. On average, the middles of the stacks' films are 96% as dense as the glass. The optical permittivity is from r²SCAN in VASP.", "check_against_measurements": {"summary": "This method failed its check, against internal photoemission from one group on 12 channels and photoemission from seven groups on silicon. Between channels, a change in the insulator's conduction edge over the channel's valence edge was 0.68 eV off (root mean square), where 0.5 was allowed and predicting no change gives 0.70. A change of insulator was 0.69 eV off for electrons, against 0.64, and 0.87 for holes, against 0.92. Without silica, both were about twice as far off as predicting no change. Against internal photoemission, the conduction edges of insulators other than silica lay 0.5 eV too low on silicon, on average, and 0.5 eV too high on germanium. Barriers for holes were 0.7 eV too high on average, and Al₂O₃'s and HfO₂'s on silicon 0.9 to 2.3 eV too high. Nine of the alloy channels weren't compared, SiGe among them. The channel's gap, which the barrier for electrons subtracts, is unchecked, as are the density, the permittivity and the bonds.", "properties": {}}, "caveats": ["The potential feels no long-range field, and it sets where the ions near the interface end up, and so the interface's dipole. Melting eight pairs again in r²SCAN moved their mean barriers by up to 0.7 eV, and the standard errors leave that out.", "A stack has a gap if r²SCAN gives it over 0.3 eV at its one k-point. The others are averaged in, and the mean is unsound if they are the majority.", "By our own rule, a cell is partly crystallised if its cations' strongest Bragg peak is over half a perfect crystal's. Glassy ones have 0.15 to 0.4 of it, and some lie between.", "The hybrid's gaps of these glasses can miss those of real films by about 2 eV either way. Silica's is 9.9 eV against a measured 8.9 (Afanas'ev and Stesmans, 2000)."], "percent_of_stacks_with_a_gap": 100.0, "channel_gap_ev": 2.221, "values": {"electron_barrier_ev": 0.918, "hole_barrier_ev": 1.888, "insulator_gap_ev": 5.027, "density_g_cm3": 3.165, "optical_permittivity": 4.156}, "standard_errors_of_sampling": {"electron_barrier_ev": 0.142, "hole_barrier_ev": 0.152, "insulator_gap_ev": 0.094, "density_g_cm3": 0.043, "optical_permittivity": 0.068}, "standard_deviation_between_stacks_ev": 0.413, "with_the_glass_edges_from": {"r2scan": {"electron_barrier_ev": 0.12, "hole_barrier_ev": 1.035}, "hse06": {"electron_barrier_ev": 0.63, "hole_barrier_ev": 1.72}, "dielectric_dependent_pbe0_at_rest": {"electron_barrier_ev": 0.997, "hole_barrier_ev": 2.07}}, "tests_of_the_structures": {"stacks": {"calculated": 10, "passed": 10}, "cells_of_the_glass": {"calculated": 6, "passed": 6}}, "definitions": "The barrier for holes is the channel's valence edge less the insulator's, and that for electrons is the insulator's conduction edge less the channel's. By our own rule, the glass's valence edge passes over one filled level for every 20 anions, which in oxides usually puts it 0.2 to 0.7 eV under the highest, and with nitrogen can put it further. Its conduction edge passes over up to as many empty levels that are spread over fewer than ten atoms.", "run_times": ["r²SCAN and HSE06 on the channel's crystal in our DFT code (8 atoms): 9 s on 16 vCPUs (AMD EPYC).", "melt and quench of the insulator on the channel with PET-MAD, 10 runs (237 atoms): 844 to 1,895 s each on 16 vCPUs (AMD EPYC, Intel Xeon).", "r²SCAN relaxation of the stack in our DFT code, 10 runs (237 atoms): 111 to 315 s each on 16 vCPUs (AMD EPYC, Intel Xeon).", "melt, quench and vibrations of the glass with PET-MAD, on its energy's gradient, 6 runs (116 atoms): 3,878 to 4,154 s each on 4 vCPUs (AMD EPYC).", "r²SCAN relaxation of the glass in our DFT code, 6 runs (116 atoms): 166 to 371 s each on 16 vCPUs (AMD EPYC).", "levels of the glass in our DFT code, once with HSE06 and twice with dielectric-dependent PBE0, 6 runs (116 atoms): 384 to 989 s each on 16 vCPUs (AMD EPYC, Intel Xeon)."]}